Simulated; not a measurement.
{"formula": "BaAgScSe3", "space_group": "P2_1/m", "property": "effective masses", "method": {"name": "r²SCAN+rVV10 without spin–orbit coupling or phonons, as the bare bands' conductivity masses, averaged over each edge's carriers at 300 K", "program": "The DFT code and BoltzTraP2 26.3.1", "known_error": "In our tests against HSE06 with spin–orbit coupling, r²SCAN's mean masses were 8% off for the electrons of 12 semiconductors and 13% off for the holes of nine, which were mostly too light."}, "notes": ["A carrier's mass is the harmonic mean over directions.", "The distance to the next band is the least at one k-point, among the states within 0.1 eV of the edge.", "Coordinates of k are in the reciprocal axes of the conventional cell.", "The remaining notes are on the crystal's structure and ground state.", "r²SCAN+rVV10 puts Cu's and Ag's filled d levels too high, so such a compound's gap is typically 0.6 to 1.1 eV too narrow, and can close."], "structure": {"cell": {"a": 8.223, "b": 4.133, "c": 9.457, "beta": 107.6}, "sites": [["Ag", "2e", 0.0871, 0.25, 0.0933], ["Ba", "2e", 0.2249, 0.25, 0.7607], ["Sc", "2e", 0.6813, 0.25, 0.6533], ["Se", "2e", 0.1038, 0.25, 0.3732], ["Se", "2e", 0.544, 0.25, 0.3568], ["Se", "2e", 0.7278, 0.25, 0.9533]], "relaxed_in": "r²SCAN+rVV10", "starting_structure": "a calculated one from the Alexandria database"}, "values": {"electron_mass_mₑ": 0.56, "electron_masses_by_direction_mₑ": {"along b": 0.38, "at 6° from a": 0.43, "at 6° from the normal to the ab plane": 2.6}, "electron_density_of_states_mass_mₑ": 0.71, "effective_density_of_conduction_states_at_300_K_per_cm3": 1.5e+19, "conduction_bottom_at": "zone-boundary point k = (0, 0, 0.5)", "distance_to_the_next_conduction_band_eV": 0.26, "hole_mass_mₑ": 0.61, "hole_masses_by_direction_mₑ": {"along b": 0.28, "at 19° from [101]": 1.1, "at 11° from [10−1]": 1.9}, "hole_density_of_states_mass_mₑ": 0.76, "effective_density_of_valence_states_at_300_K_per_cm3": 1.7e+19, "valence_top_at": "Γ", "distance_to_the_next_valence_band_eV": 0.23}, "ground_state": {"method": "r²SCAN+rVV10", "program": "dft", "energy_above_hull_meV_per_atom": 0, "magnetic_order": "none"}, "run_times": {"this_property": ["r²SCAN+rVV10 single point with band energies, 6 runs (12 atoms, 80 k-points): from 14 s (bands at 55 k-points) to 26 s (bands at 320 k-points) on 16 vCPUs (AMD EPYC), summing to 1.9 min.", "BoltzTraP2, band interpolation and Boltzmann transport (12 atoms, 4 bands, 662 irreducible k-points): 23 s on 4 vCPUs (Intel Xeon).", "Together these used 32 vCPU-minutes."]}}